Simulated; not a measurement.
{"formula": "RbTlS2", "space_group": "I4/mcm", "property": "electric field gradients and quadrupole couplings", "method": {"name": "r²SCAN+rVV10", "program": "dft", "known_error": "In our tests on 74 crystals, 83 quadrupole couplings of various elements lay typically 10% from the measured ones, and within 25% four times in five, though small ones can be far off."}, "notes": ["The gradients are for atoms at rest. Vzz is the tensor's principal value of largest size. A coupling is the size of eQVzz/h, for the isotope's tabulated quadrupole moment Q (Stone, IAEA, INDC(NDS)-0833, 2021).", "Spin–orbit coupling is left out, which can move the gradients at and beside Tl. In our tests it moved some heavy elements' by next to nothing, and Bi's in Bi₂Se₃ by over half.", "We haven't compared a gradient at Tl with measurement, so the known error doesn't cover it.", "The remaining notes are on the crystal's structure and ground state.", "The gap in r²SCAN+rVV10 is typically 20 to 30% too narrow, by our tests."], "structure": {"cell": {"a": 7.952, "c": 6.951}, "sites": [["Rb", "4a", 0, 0, 0.25], ["Tl", "4b", 0, 0.5, 0.25], ["S", "8h", 0.1685, 0.6685, 0]], "relaxed_in": "r²SCAN+rVV10", "starting_structure": "a calculated one from the Alexandria database"}, "values": {"sites": {"Rb": {"Vzz_1e21_V_per_m2": 4.1, "asymmetry": 0.0, "Vzz_axis": "along c (towards a neighbouring Rb)", "isotope": "87Rb", "quadrupole_coupling_size_MHz": 13.2, "highest_NQR_line_MHz": 6.62}, "Tl": {"Vzz_1e21_V_per_m2": -13.0, "asymmetry": 0.0}, "S": {"Vzz_1e21_V_per_m2": -13.7, "asymmetry": 0.46, "isotope": "33S", "quadrupole_coupling_size_MHz": 23.0, "highest_NQR_line_MHz": 11.9}}}, "ground_state": {"method": "r²SCAN+rVV10", "program": "dft", "energy_above_hull_meV_per_atom": 0, "magnetic_order": "none"}, "run_times": {"this_property": ["r²SCAN+rVV10 single point with electric field gradients (8 atoms, 192 k-points): 20 s on 4 vCPUs (Intel Xeon)."]}}